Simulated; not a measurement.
{"formula": "AgZn2GaO4", "space_group": "I-42m", "property": "point defect", "of": {"defect": "O vacancy"}, "method": {"name": "r²SCAN supercell at one k-point, searched from several starting structures in PBEsol, corrected for its size, and set against HSE06's band edges", "program": "VASP 6.6.1, with our DFT code for the band edges and the permittivity, and pydefect 0.10.1 for the correction", "known_error": "Seven anion vacancies' levels were 0.6 eV from measured ones on average; formation energies were 0.5 eV off for Schottky and Frenkel pairs, nearly all in halides, and a like calculation of neutral oxygen vacancies was 0.8 eV off."}, "notes": ["Charges from +2 to 0 were calculated, in a supercell of 64 atoms whose images lie 9.7 Å apart. There, at one mean-value k-point, away from Γ, VASP relaxed seven defect structures with PBEsol, and then, with r²SCAN, the best at each charge that the defect held. A relaxation stops, often at its first step in the second functional, once it is predicted to gain under 4 meV more in the first or 8 meV in the second, and that gain is counted. One that runs out of steps may have up to 50 meV left. The size correction (after Kumagai and Oba) uses a static permittivity of 9.4 to 10.9 by axis.", "The remaining notes are on the crystal's structure and ground state.", "r²SCAN puts Cu's and Ag's filled d levels too high, so such a compound's gap is typically 0.8 to 1.5 eV too narrow, and can close."], "caution": "Some of these results are doubtful; see the notes after them.", "structure": {"cell": {"a": 4.84, "c": 8.588}, "sites": [["Ag", "2a", 0, 0, 0], ["Zn", "4d", 0, 0.5, 0.25], ["Ga", "2b", 0, 0, 0.5], ["O", "8i", 0.2091, 0.2091, 0.3637]], "relaxed_in": "r²SCAN", "starting_structure": "a calculated one from the Alexandria database"}, "values": {"host_band_gap_eV": 1.65, "stable_charges": [2, 0], "further_charges_may_be_stable": true, "transition_levels": [{"charges": "+2/0", "above_valence_band_eV": 0.78, "below_conduction_band_eV": 0.87}], "formation_energy_with_fermi_level_at_valence_band_top_eV": {"+2": 0.81, "0": 2.36}, "formation_energy_with_fermi_level_in_mid_gap_eV": 2.36, "growth_for_these_energies": {"chemical_potentials_from_elements_at_0_K_eV": {"O": -0.57}, "in_equilibrium_with": ["the phases into which the crystal would decompose, in its place", "elemental Ag", "solid ZnO from the Materials Project", "solid AgGaO₂ from the Materials Project", "solid ZnGa₂O₄ from the Materials Project"]}}, "ground_state": {"method": "r²SCAN", "program": "our DFT code", "energy_above_hull_meV_per_atom": 79, "magnetic_order": "none"}, "notes_on_the_results": {"notes": ["Aligned by the mean electrostatic potential, HSE06's valence-band top lies 0.85 eV below r²SCAN's, and its conduction-band bottom 0.36 eV above r²SCAN's, whose gap is 0.44 eV with the supercell's settings. Unless it is said below, a deep level stays put while those edges move, so its depth changes by that edge's shift.", "The level (+2/0) is where those two charges cross, but the charge +1 may be stable between them, since not every starting structure settled in the search for a distortion that traps its electron. The charge of 0 may not be stable at all, since the state at a charge of +1 may lie lower.", "At a charge of +2, its nearest Ga (at first 1.85 Å away) moves about 0.5 Å outwards, and its 2 nearest Zn (at first 1.99 Å away) move about 0.5 Å outwards. At a charge of 0, its nearest Ga (at first 1.85 Å away) moves about 0.2 Å inwards, and its 2 nearest Zn (at first 1.99 Å away) move by under 0.05 Å on average.", "By these energies the crystal can't form from O₂ at 1000 K and 1 bar (−1.10 eV for O), so, of the growths that its competing phases allow, the one that needs the least of that gas is taken, whether or not it is the best. These energies put the crystal 79 meV per atom above its competing phases of other formulas, so it is taken as level with them, which narrows the chemical potentials' range or fixes them.", "No run was made at a negative charge, since the search stops where PBEsol shows no level of the defect's own for more electrons, so such a state isn't ruled out. Not every starting structure settled in the search for a distortion that traps an electron at a charge of +2, so a lower state at a charge of +1 may have been missed.", "These further numbers aren't settled. With a calculated band mass of 0.19 free-electron masses, a hydrogen-like model would bind the electron at a charge of +1 by roughly 0.11 eV.", "No growth is in equilibrium with so unstable a crystal. Its own atoms' chemical potentials are on average 0.08 eV higher than those that are used, and one element's may be many times that, which would shift the formation energies, but not the levels.", "The level (+2/0) lies inside r²SCAN's own valence band, and would leave the gap if it moved with that edge to HSE06's."]}, "run_times": {"this_property": ["Our DFT code, r²SCAN single point (8 atoms, 5×5×5 k-mesh): 4 s on 4 vCPUs (AMD EPYC 9R45).", "Our DFT code, HSE06 single point (8 atoms, 6×6×6 k-mesh): 22 s on 16 vCPUs (AMD EPYC).", "Our DFT code, r²SCAN single point with band energies (8 atoms, 6×6×6 k-mesh, bands at 4 k-points): 7 s on 4 vCPUs (AMD EPYC).", "Our DFT code, r²SCAN DFPT Γ-point phonons, permittivity and Born charges with their ground state (8 atoms, 432 k-points, 12×12×12 k-mesh for the density and further k-points of its own for the field's response): 2.1 min on 16 vCPUs (AMD EPYC).", "pydefect, finite-size charge corrections, 5 runs: 1 to 2 s each on 4 vCPUs (AMD EPYC), summing to 9 s.", "Its runs, timed or not, include those on the perfect crystal, and any on an element, but not those behind its hull of competing phases."]}}